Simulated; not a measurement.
{"formula": "RbZr2(PO4)3", "space_group": "R-3c", "property": "point defect", "of": {"defect": "Rb vacancy"}, "method": {"name": "HSE06 supercell at one k-point, with the atoms held where r²SCAN left them after a search in PBEsol, and corrected for its size", "program": "VASP 6.6.1, with our DFT code for the band gap and the permittivities, and pydefect 0.10.1 for the correction", "known_error": "This sort of defect wasn't checked systematically, but donors' levels deeper than 0.1 eV were 0.3 eV from measured ones on average, and anion vacancies' 0.5 eV; it binds localised holes less deeply than our study in r²SCAN, by up to 2 eV in the widest gaps."}, "notes": ["Charges from +1 to −1 were calculated, in a supercell of 108 atoms whose images lie 9.6 Å apart. There, at one mean-value k-point, away from Γ, VASP relaxed six defect structures with PBEsol, and then, with r²SCAN, the best at each charge that the defect held. A relaxation stops, often at its first step in the second functional, once it is predicted to gain under 4 meV more in the first or 8 meV in the second, and that gain is counted. One that runs out of steps may have up to 50 meV left. The size correction (after Kumagai and Oba) uses a static permittivity of 9.5 to 9.7 by axis.", "The remaining notes are on the crystal's structure and ground state.", "The gap in r²SCAN is typically 20 to 30% too narrow, by our tests."], "caution": "Some of these results are doubtful; see the notes after them.", "structure": {"cell": {"a": 8.707, "c": 24.529}, "sites": [["Rb", "6b", 0, 0, 0], ["Zr", "12c", 0, 0, 0.1511], ["P", "18e", 0.2848, 0, 0.25], ["O", "36f", 0.0262, 0.2017, 0.9004], ["O", "36f", 0.0548, 0.2143, 0.2009]], "relaxed_in": "r²SCAN", "starting_structure": "a calculated one from the Materials Cloud three-dimensional crystals database, as copied in the data set Massive Atomic Diversity"}, "values": {"host_band_gap_eV": 6.33, "stable_charges": [0, -1], "further_charges_may_be_stable": true, "transition_levels": [{"charges": "0/-1", "above_valence_band_eV": null, "below_conduction_band_eV": null}]}, "ground_state": {"method": "r²SCAN", "program": "our DFT code", "energy_above_hull_meV_per_atom": 0, "magnetic_order": "none"}, "notes_on_the_results": {"notes": ["VASP then ran HSE06 on two of the defect's structures and on the perfect cell, with the atoms held. Those are the states that were stable in r²SCAN or might become so, and the hybrid hasn't tested any other charge. The valence-band top is the perfect cell's highest level, moved by r²SCAN's step from its k-point to the true top, and the gap of 6.3 eV is HSE06's by our DFT code.", "As the Fermi level rises through the gap, the defect's charge goes from 0 to −1. (0/−1) isn't settled: at a charge of 0, the study in r²SCAN, with self-interaction taken out, traps its hole, and the hybrid binds it less than that study does, and by under 0.6 eV if at all, on a structure from that study. It isn't known whether the defect can turn positive.", "Counting from the valence-band top, the study from r²SCAN's energies, in the same gap, has (0/−1) at 1.20 eV. That study's energy at a charge of 0 isn't plain r²SCAN's, whose self-interaction tends to spread a carrier. The trapped hole's energy is taken from its orbital, as calculated in the same structure without that carrier.", "At a charge of −1, its 12 nearest O (at first 2.95 to 3.54 Å away) move about 0.05 Å outwards.", "With self-interaction taken out, the study in r²SCAN traps a hole 1.20 eV from the valence-band top, at a charge of 0. Methods can differ by half an eV or more on such a carrier, even on one structure.", "These further numbers aren't settled. A state at a charge of 0 isn't counted, since a carrier is bound less than in r²SCAN with its self-interaction taken out. If it is counted, then by HSE06's own states, at 0 and −1, (0/−1) lies 0.43 eV above the valence-band top.", "No starting structure put a second hole into the first one's distortion, so a state with two may lie lower than any here, which would deepen its level or add one.", "HSE06 often makes so wide a gap too narrow, by a few tenths of an eV or, in the widest, by over 2 eV, so levels may lie further from one edge or both than is given, and one just inside the true gap may be missed."]}, "run_times": {"this_property": ["Our DFT code, r²SCAN single point (36 atoms, 25 k-points): 17 s on 4 vCPUs (Intel Xeon).", "Our DFT code, HSE06 single point with band energies (36 atoms, 16 k-points, bands at 2 k-points): 89 s on 16 vCPUs (AMD EPYC).", "Our DFT code, r²SCAN single point with band energies (36 atoms, 50 k-points, bands at 4 k-points): 13 s on 16 vCPUs (Intel Xeon).", "Our DFT code, r²SCAN DFPT Γ-point phonons, permittivity and Born charges with their ground state (36 atoms, 25 k-points, further k-points of its own for the field's response): 81 s on 16 vCPUs (AMD EPYC).", "pydefect, finite-size charge corrections, 13 runs: 2 to 8 s each on 4 vCPUs, summing to 42 s.", "Its runs, timed or not, include those on the perfect crystal, and the semilocal search for the defect's structures."]}}